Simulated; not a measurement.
{"subject": "Segregation of Ni in place of Si to the (111) twin boundary of NiSi (MnP type)", "series": ["Guests in place of Si at the (111) twin boundary of NiSi (MnP type), in which the guest changes", "Ni in place of Si at the grain boundaries of NiSi (MnP type), in which the boundary changes"], "method": "Plane-wave PAW r²SCAN, at a cutoff of 480 eV, with no spin–orbit coupling, zero-point energy or entropy. The periodic cell has 240 sites and one guest for every 1.14 nm² of the boundary, 10.1 Å from its images. Its size is fixed, and its second boundary, whose atoms are held, is 12.7 Å away. The learned potential PET-MAD proposed forms at the boundary from 36 starts. r²SCAN relaxed 5 of those forms, mostly the likeliest to be lowest. The perfect crystal, in a cell of 96 sites, was searched likewise. A guest beside a vacancy wasn't tried, and a large one may lie lower there. Relaxations ran to 0.015 eV/Å, looser than the program's default, on 4 k-points with a Gaussian smearing of 0.25 eV. Each energy is a single point on 21 k-points, at a smearing of 0.15 eV, with a search for lower electronic states, extrapolated to no smearing. In those the program solves a few k-points and interpolates to the rest, which isn't its default, and the search's trials take a coarser mesh. The other cells' meshes are about as dense. The other methods are such single points on r²SCAN's lowest structures, scaled to their own volume of NiSi: PBEsol (360 eV, lengths × 0.9978) and RPBE (360 eV, lengths × 1.0162). Neighbours are an element's atoms up to 1.25 times as far as its nearest. A segregation energy is a form's energy less that of the guest's lowest form in the perfect crystal, so a negative one means that the boundary binds it. Whether the guest would dissolve or precipitate isn't tested.", "known_errors": "In our tests on 6 cases in conducting compounds, twice the area moved the lowest segregation energy by 0.03 eV on average (3% of the mean size, and at most 0.05 eV), and the change in the work of separation by 0.02 eV on average (2% of the mean size, and at most 0.03 eV). Harder searches on other potentials found a form over 0.05 eV lower, in the bulk or at the boundary, in 1 of 20 random cases, and on the faces in 1 of 20. The wider cells were of NiAl, RuAl and TiN, the searches were in those, ZrN and TaN, and neither had a silicide or an antisite.", "lab_check": "Too few measurements could be compared to pass or fail our segregation energies in conducting compounds. Against the only one, a loosely measured free energy in NiAl, r²SCAN bound the guest too strongly, by 438% of the measured size.", "clean_boundary": {"method": "r²SCAN", "crystal": "MnP type", "disorientation_deg": 83.43, "energy_J_m2": 0.748, "excess_volume_A": 0.21, "work_of_separation_J_m2": 3.09, "roomiest_hole_radius_A": 2.15, "roomiest_hole_radius_in_the_bulk_A": 1.93, "repeat_in_coincidence_cells": 1, "found_by": "A search of 1,863 trials on interatomic potentials, ranked by the learned PET-MAD, varied the grains' slide, the boundary's number of atoms and its repeat, at the crystal's composition. r²SCAN relaxed the lowest candidates, and this is the lowest of those that ended soundly, or the simplest that ties with it."}, "in_the_perfect_crystal": [{"form": "in place of Si", "r²SCAN": {"site_without_the_guest": {"neighbours": "6 Ni at a mean 2.34 Å and 4 Si at a mean 2.91 Å", "Voronoi_volume_A3": 12.3}, "guest_to_neighbours_A": {"Si": [2.38, 2.38, 2.92], "Ni": [2.41, 2.41, 2.43, 2.46, 2.54, 2.54]}, "guest_Voronoi_volume_A3": 12.7, "largest_move_of_the_host_A": 0.19, "guest_Bader_charge_e": -0.09}}], "at_the_boundary": [{"form": "off its site, on the plane, with one Si site left empty 2.0 Å away", "such_places_per_nm2": 5.25, "r²SCAN": {"site_without_the_guest": {"neighbours": "5 Ni at a mean 2.35 Å and 2 Si at a mean 2.41 Å", "Voronoi_volume_A3": 12.8}, "guest_off_that_site_A": 2.05, "guest_to_neighbours_A": {"Si": [2.22, 2.27, 2.27, 2.32, 2.32], "Ni": [2.43, 2.53, 2.56, 2.56, 2.72, 2.72]}, "guest_Voronoi_volume_A3": 10.7, "largest_move_of_the_host_A": 1.27, "guest_Bader_charge_e": -0.56, "segregation_energy_eV": -0.94}}, {"form": "off its site, on the plane, with one Si site left empty 2.2 Å away", "such_places_per_nm2": 5.25, "r²SCAN": {"site_without_the_guest": {"neighbours": "6 Ni at a mean 2.35 Å and 3 Si at a mean 2.79 Å", "Voronoi_volume_A3": 12.5}, "guest_off_that_site_A": 2.17, "guest_to_neighbours_A": {"Si": [2.23, 2.23, 2.26, 2.26, 2.29], "Ni": [2.48, 2.48, 2.61, 2.61, 2.77, 2.77]}, "guest_Voronoi_volume_A3": 10.9, "largest_move_of_the_host_A": 1.41, "guest_Bader_charge_e": -0.52, "segregation_energy_eV": -0.51}}, {"form": "off its site, on the plane, with one Si site (the roomiest) left empty 2.0 Å away", "such_places_per_nm2": 5.25, "r²SCAN": {"site_without_the_guest": {"neighbours": "5 Ni at a mean 2.31 Å and 6 Si at a mean 2.95 Å", "Voronoi_volume_A3": 13.1}, "guest_off_that_site_A": 2.02, "guest_to_neighbours_A": {"Si": [2.2, 2.25, 2.26, 2.27, 2.31], "Ni": [2.48, 2.49, 2.53, 2.58, 2.76, 2.8]}, "guest_Voronoi_volume_A3": 11.1, "largest_move_of_the_host_A": 0.28, "guest_Bader_charge_e": -0.54, "segregation_energy_eV": -0.21}}, {"form": "in place of Si, 1.6 Å from the plane", "such_places_per_nm2": 5.25, "r²SCAN": {"site_without_the_guest": {"neighbours": "6 Ni at a mean 2.35 Å and 3 Si at a mean 2.80 Å", "Voronoi_volume_A3": 12.5}, "guest_to_neighbours_A": {"Si": [2.34, 2.46], "Ni": [2.44, 2.45, 2.46, 2.47, 2.47, 2.56]}, "guest_Voronoi_volume_A3": 13.0, "largest_move_of_the_host_A": 0.29, "guest_Bader_charge_e": -0.09, "segregation_energy_eV": 0.29}}, {"form": "in place of Si, 3.5 Å from the plane (the tightest site)", "such_places_per_nm2": 5.25, "r²SCAN": {"site_without_the_guest": {"neighbours": "6 Ni at a mean 2.32 Å and 6 Si at a mean 3.04 Å", "Voronoi_volume_A3": 12.1}, "guest_to_neighbours_A": {"Ni": [2.38, 2.43, 2.46, 2.47, 2.51, 2.57], "Si": [2.42, 2.43, 3.0, 3.01]}, "guest_Voronoi_volume_A3": 12.9, "largest_move_of_the_host_A": 0.37, "guest_Bader_charge_e": -0.04, "segregation_energy_eV": 0.29}}], "lowest_form": {"segregation_energy_eV": {"r²SCAN": -0.94, "PBEsol": -1.1, "RPBE": -0.89}, "agreement": "The methods agree on the sign. In r²SCAN, PBEsol and RPBE the boundary binds the guest. They span 0.21 eV, or 19% of the largest."}, "cohesion": {"method": "The cell is parted at the weakest cut that was found for the clean boundary (others may be as weak) by 13 Å of vacuum, with a dipole correction, and relaxed. The change in the work of separation is the guest's energy on the faces less that in its lowest form at the boundary (Rice and Wang's measure), so a positive one strengthens it and a negative one embrittles it. This is ideal brittle parting, with no plasticity, and it matters only as far as the guest gathers there. r²SCAN relaxed 4 of the potential's forms on the faces.", "lab_check": "Too few measurements could be compared to pass or fail our changes to cohesion in conducting compounds. r²SCAN had the right sign for 0 of 2 guests that mechanical tests find to strengthen NiAl's boundaries, or for 2 of 2 with the guest left where the cut finds it. No other compound was checked.", "doubts": ["Some of these results are doubtful; see the notes after them."], "with_the_guest_in_its_lowest_form_on_or_just_under_either_face": {"form": "in place of Si, 0.5 Å beneath the outermost plane of a face that ends in Ni and Si, though open to the vacuum", "r²SCAN": {"site_without_the_guest": {"neighbours": "4 Ni at a mean 2.34 Å and 3 Si at a mean 2.75 Å"}, "guest_off_that_site_A": 1.32, "guest_to_neighbours_A": {"Si": [2.17, 2.2, 2.27], "Ni": [2.44, 2.48, 2.59, 2.78, 2.98]}, "largest_move_of_the_host_A": 0.58, "guest_Bader_charge_e": -0.29, "change_in_work_function_eV": 0.01, "segregation_energy_eV": -0.53}, "change_in_work_of_separation_eV_per_guest": {"r²SCAN": 0.42, "PBEsol": 0.65, "RPBE": 0.3}, "at_this_coverage": {"r²SCAN": {"J_m2": 0.06, "percent_of_the_clean_work": 1.9}}, "agreement": "The methods agree on the sign. In r²SCAN, PBEsol and RPBE it raises the work of this parting, which may not be the easiest. They span 0.35 eV, or 54% of the largest."}, "with_the_guest_left_where_that_cut_finds_it": {"form": "in place of Si, 0.7 Å beneath the outermost plane of a face that ends in Ni and Si, though open to the vacuum", "r²SCAN": {"site_without_the_guest": {"neighbours": "4 Ni at a mean 2.30 Å and 1 Si at a mean 2.45 Å"}, "guest_off_that_site_A": 0.96, "guest_to_neighbours_A": {"Si": [2.23, 2.3, 2.35, 2.63], "Ni": [2.35, 2.4, 2.46, 2.65, 2.89]}, "largest_move_of_the_host_A": 1.77, "guest_Bader_charge_e": -0.19, "change_in_work_function_eV": -0.03, "segregation_energy_eV": -0.49}, "change_in_work_of_separation_eV_per_guest": {"r²SCAN": 0.46, "PBEsol": 0.62, "RPBE": 0.37}, "at_this_coverage": {"r²SCAN": {"J_m2": 0.06, "percent_of_the_clean_work": 2.1}}, "agreement": "The methods agree on the sign. In r²SCAN, PBEsol and RPBE it raises the work of this parting, which may not be the easiest. They span 0.25 eV, or 40% of the largest."}, "notes_on_the_results": {"doubts": ["A form on the faces that relaxed about 0.6 eV lower isn't counted, since in it the guest and another defect lie apart.", "A form that counts on the faces moves three or more of the host's atoms by over 0.6 Å in this narrow cell, so its energy may depend on the coverage. "]}}, "structure": {"about": "The lowest form at the boundary, relaxed in r²SCAN, in Å, from the guest outwards. The boundary is normal to z.", "cell": [[10.385, 6.233, 0.0], [-7.94, 6.233, 0.0], [0.0, 0.0, 25.423]], "atoms": "Ni 0.00 0.00 0.00; Si 0.25 2.21 0.00; Si 0.78 -1.61 -1.40; Si 0.78 -1.61 1.40; Si -1.80 -0.56 -1.34; Si -1.80 -0.56 1.34; Ni -1.99 1.40 0.00; Ni -0.96 -2.34 0.00; Ni 2.23 0.11 -1.26; Ni 2.23 0.11 1.26; Ni -0.07 0.15 2.71; Ni -0.07 0.15 -2.72; Ni -1.03 2.63 2.28; Ni -1.03 2.63 -2.28; Si 2.76 2.29 -1.64; Si 2.76 2.29 1.64; Si 2.17 0.49 3.44; Si 2.17 0.49 -3.44; Ni 2.94 -2.41 -1.57; Ni 2.94 -2.41 1.57; Ni -4.00 0.10 -1.29; Ni -4.00 0.10 1.29; Ni 1.09 3.85 1.40; Ni 1.09 3.86 -1.40; Si 0.03 -1.80 -3.87; Si 0.03 -1.80 3.87; Ni -3.20 -2.37 -1.53; Ni -3.20 -2.37 1.53; Si -3.30 2.29 1.66; Si -3.30 2.29 -1.66; Ni -2.23 -1.04 3.66; Ni -2.22 -1.04 -3.66; Ni 0.76 -3.59 -2.48; Ni 0.76 -3.59 2.49; Ni 4.23 1.36 0.00; Si -1.46 -3.89 -1.65; Si -1.46 -3.89 1.65; Si -1.46 1.15 4.16; Si -1.46 1.15 -4.16; Si 4.37 -0.59 -1.30; Si 4.37 -0.59 1.30; Ni -0.05 -4.86 0.00; Si -1.13 4.67 1.31; Si -1.13 4.67 -1.31; Si 0.66 3.37 3.67; Si 0.67 3.37 -3.67; Ni 3.28 3.88 0.00; Ni 0.77 1.42 -4.94; Ni 0.77 1.42 4.94; Si -3.93 0.48 -3.50; Si -3.93 0.48 3.50; Si 2.49 -2.82 3.82; Si 2.49 -2.82 -3.82; Ni 3.90 -1.04 3.66; Ni 3.90 -1.04 -3.66; Ni -1.37 -3.57 4.00; Ni -1.37 -3.57 -4.00; Ni 2.90 2.64 4.00; Ni 2.90 2.65 -4.00; Ni 1.75 -1.07 -5.23; Ni 1.75 -1.07 5.23; Ni 5.12 -2.35 0.00; Ni -3.22 2.65 -3.99; Ni -3.22 2.65 3.99; Si -5.44 -1.61 -1.34; Si -5.44 -1.61 1.34; Si -3.61 -2.83 -3.80; Si -3.61 -2.83 3.80; Si -5.71 1.64 -1.13; Si -1.78 4.34 3.82; Si -1.78 4.34 -3.82; Si -5.71 1.64 1.13; Ni 5.02 2.64 -2.47; Ni 5.02 2.64 2.47; Si -2.10 -0.76 5.94; Si -2.10 -0.76 -5.94; Si 4.62 1.12 4.24; Si 4.62 1.12 -4.24; Ni -0.39 -2.29 -6.16; Ni -0.39 -2.29 6.16; Ni 6.03 0.13 -2.76; Ni 6.03 0.13 2.76; Ni 2.04 5.18 3.63; Ni 2.04 5.18 -3.63; Si 0.34 -5.11 4.24; Si 0.34 -5.11 -4.24; Si 0.35 -0.12 -6.73; Si 0.35 -0.12 6.73; Ni -1.36 1.40 6.49; Ni -1.36 1.40 -6.49; Ni -6.20 0.13 2.76; Ni -6.20 0.13 -2.76; Si 6.51 1.66 1.13; Si 6.51 1.66 -1.13; Ni -4.36 -1.08 -5.23; Ni -4.36 -1.09 5.23; Si 0.04 3.16 -6.35; Si 0.04 3.16 6.35; Si 2.49 2.15 6.30; Si 2.49 2.15 -6.30; Si 4.01 -0.78 5.95; Si 4.01 -0.78 -5.95; Ni -0.09 5.13 5.18; Ni -0.09 5.13 -5.18; Si 1.86 -3.07 -6.39; Si 1.86 -3.07 6.39; Ni -5.35 1.41 -5.00; Ni -5.35 1.41 5.00; Si -6.08 -1.85 -3.89; Si -6.08 -1.85 3.89; Si -3.62 2.17 6.31; Si -3.62 2.17 -6.31; Ni -2.22 3.92 -6.14; Ni -2.22 3.92 6.14; Si -1.78 -4.06 6.31; Si -1.79 -4.06 -6.31; Ni 2.61 0.17 7.46; Ni 2.61 0.17 -7.46; Si -7.86 -0.56 -1.29; Si -7.86 -0.56 1.29; Ni 0.47 -4.85 6.52; Ni 0.47 -4.84 -6.52; Ni 4.75 1.39 -6.53; Ni 4.75 1.39 6.53; Ni -3.50 0.17 7.45; Ni -3.50 0.17 -7.45; Si -4.24 -3.08 -6.39; Si -4.24 -3.08 6.39; Ni 3.89 3.92 -6.18; Ni 3.89 3.92 6.18; Si 2.17 5.44 5.93; Si 2.17 5.44 -5.93; Ni 8.25 0.14 1.29; Ni 8.26 0.15 -1.28; Ni -2.52 -2.32 -7.71; Ni -2.52 -2.32 7.71; Ni 6.88 1.41 -4.98; Ni 6.88 1.41 4.98; Si -0.26 -2.03 -8.45; Si -0.26 -2.03 8.45; Ni 1.75 3.90 7.70; Ni 1.75 3.91 -7.70; Ni 3.59 -2.32 -7.71; Ni 3.59 -2.32 7.71; Si -5.77 -0.15 -6.75; Si -5.77 -0.15 6.75; Si 8.30 0.50 3.49; Si 8.30 0.50 -3.49; Si -1.78 0.93 8.80; Si -1.78 0.93 -8.80; Ni 0.47 0.13 -9.03; Ni 0.47 0.13 9.03; Ni -0.37 2.68 8.69; Ni -0.37 2.68 -8.69; Si 1.86 1.91 -8.89; Si 1.86 1.91 8.89; Si 6.46 -0.15 -6.72; Si 6.46 -0.15 6.72; Ni 1.45 -3.56 -8.70; Ni 1.46 -3.56 8.70; Si 2.18 -1.39 -9.20; Si 2.18 -1.39 9.20; Si -2.10 4.20 -8.44; Si -2.10 4.20 8.44; Si 4.32 0.93 8.82; Si 4.32 0.93 -8.82; Si -4.25 1.91 -8.90; Si -4.25 1.91 8.90; Si -3.93 -1.39 -9.20; Si -3.93 -1.39 9.20; Ni -1.65 -1.04 -9.95; Ni -1.65 -1.04 9.95; Si -2.42 -4.32 -8.89; Si -2.42 -4.32 8.89; Si 0.04 -5.31 8.81; Si 0.04 -5.31 -8.81; Si 0.35 4.84 9.20; Si 0.35 4.84 -9.20; Ni -5.64 0.13 -9.03; Ni -5.64 0.13 9.04; Ni 5.73 2.67 -8.71; Ni 5.73 2.67 8.71; Si -6.38 -2.03 -8.46; Si -6.38 -2.03 8.46; Ni -0.68 -3.56 10.22; Ni -0.68 -3.56 -10.22; Ni -2.51 2.68 10.21; Ni -2.51 2.68 -10.21; Ni 4.46 -1.04 -9.95; Ni 4.46 -1.05 9.95; Ni 6.57 0.12 -9.02; Ni 3.60 2.68 10.22; Ni 3.60 2.68 -10.22; Ni 6.57 0.12 9.02; Ni 1.45 1.47 -11.16; Ni 1.45 1.47 11.16; Si 0.01 -0.33 -11.41; Si 0.01 -0.33 11.41; Ni 8.71 0.17 7.45; Ni 8.71 0.17 -7.45; Si -0.29 3.01 11.06; Si -0.29 3.01 -11.06; Si 1.54 -3.22 11.06; Si 1.54 -3.22 -11.06; Si -2.44 0.69 -11.38; Si -2.44 0.69 11.38; Ni 2.22 -1.02 -11.41; Ni 2.22 -1.02 11.41; Si 3.67 0.69 -11.38; Si 3.67 0.69 11.38; Si -2.15 -2.56 -11.58; Si -2.15 -2.56 11.58; Ni -3.88 -1.02 -11.41; Ni -3.88 -1.02 11.41; Ni -4.66 1.47 -11.16; Ni -4.66 1.47 11.16; Si 2.12 3.67 -11.58; Si 2.12 3.67 11.58; Si -4.56 -3.22 11.06; Si -4.56 -3.22 -11.06; Ni -2.83 -4.76 -11.16; Ni -2.83 -4.76 11.16; Si 3.96 -2.56 -11.58; Si 3.96 -2.56 11.58; Ni 0.39 5.21 -11.41; Ni 0.39 5.21 11.41; Ni -7.76 -1.04 -9.95; Ni -7.77 -1.04 9.95; Si -0.61 -5.54 -11.38; Si -0.61 -5.54 11.38; Ni -0.75 1.44 -12.71; Ni 0.15 -2.26 -12.71; Si -6.10 -0.33 -11.41; Si -6.10 -0.33 11.41; Si 6.12 -0.33 -11.41; Si 6.12 -0.33 11.41; Ni -1.68 3.98 -12.71; Ni 1.08 -4.79 -12.71; Ni 5.36 1.44 -12.71; Ni -5.96 -2.26 -12.71"}, "run_times": ["relaxations with the learned potential PET-MAD, which propose the guest's sites, 3 runs (96 to 240 atoms): 84 to 531 s each on 16 vCPUs (AMD EPYC).", "r²SCAN relaxation, 2 runs (96 atoms): 98 to 397 s each on 8 vCPUs (AMD EPYC).", "r²SCAN single point, with a search for lower electronic states, in the DFT code (96 atoms): 336 s on 8 vCPUs (AMD EPYC).", "r²SCAN single point, with a search for lower electronic states, in the DFT code, 8 runs (96 to 240 atoms): 22 to 107 s each on one H200.", "PBEsol stresses of the perfect crystal, for its lattice, in the DFT code (8 atoms): 54 s on 16 vCPUs (AMD EPYC).", "PBEsol single point, with a search for lower electronic states, in the DFT code, 2 runs (96 atoms): 165 to 233 s each on 8 vCPUs (AMD EPYC).", "RPBE stresses of the perfect crystal, for its lattice, in the DFT code (8 atoms): 49 s on 16 vCPUs (AMD EPYC).", "RPBE single point, with a search for lower electronic states, in the DFT code, 2 runs (96 atoms): 156 to 224 s each on 8 vCPUs (AMD EPYC).", "r²SCAN relaxation, 12 runs (240 atoms): 13 to 37 s each on one H200.", "r²SCAN relaxation, in which at least one calculation stopped for want of memory: 735 s on 16 vCPUs (AMD EPYC).", "r²SCAN single point, with a search for lower electronic states, in the DFT code, 2 runs (240 atoms): 47 to 59 s each on one H100.", "r²SCAN relaxation, 4 runs (240 atoms): 621 to 1,600 s each on 16 vCPUs (AMD EPYC).", "PBEsol single point, with a search for lower electronic states, in the DFT code, 5 runs (240 atoms): 34 to 47 s each on one H200.", "RPBE single point, with a search for lower electronic states, in the DFT code, 5 runs (240 atoms): 29 to 46 s each on one H200.", "r²SCAN relaxation (240 atoms): 32 s on one H100."]}